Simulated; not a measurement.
{"formula": "ZnCr2Se4", "space_group": "Fd-3m", "property": "the paramagnet's gap, local moments and mass enhancement, from its d electrons' repulsion", "method": {"name": "DFT+DMFT, starting from the crystal as relaxed in r²SCAN", "program": "w2dynamics 1.1.5; Quantum ESPRESSO 7.5; TRIQS 4.0.2", "settings": {"double_counting": "following", "kelvin": 600, "anion_u": true}, "run_in": "r²SCAN+DMFT at 600 K", "by_quantity": ["band gap: r²SCAN+DMFT at 600 K, paramagnetic"], "in_general": "Dynamical mean-field theory solves open d shells' density–density repulsion by quantum Monte Carlo, without magnetic order, spin–orbit coupling or correlations between atoms. It starts from DFT, with a fixed U lowering anions' p levels. U is from linear response (±0.5 eV), and J 70% of the atom's. Gaps are mostly within 1 eV of measurement (Fe₂O₃'s is nearly doubled), γ within about threefold. Some Mott insulators stay metallic. Its bands are r²SCAN's, or PBEsol's if that loop fails, lets a d count run away or loses a high spin. In our tests its gaps on r²SCAN's and PBEsol's bands differed by up to about 0.8 eV, either way. On r²SCAN's its γ was lower in 9 of 10 metals, typically by 15%, and so further below measurement in 8. On r²SCAN's bands over a third of the high-spin oxides of Mn, Fe and Co didn't settle, and so got no values. On PBEsol's, the fluoride MnF₂'s gap is 2 to 4 eV too narrow. Quantum ESPRESSO gives the bands and U. TRIQS gives the orbitals and lattice sums, and w2dynamics the Monte Carlo, which TRIQS repeats. Our own scripts run the loop, fit the self-energy, and derive gaps, masses and γ.", "caveats": ["A broad band may give none, though it holds many states. The gap is found from a self-energy that is continued from imaginary frequencies, so gaps that differ by under about 0.4 eV may differ only by noise.", "Hund's coupling, the double counting and the use of a U on anions were chosen here to suit measured gaps, masses and heat capacities, perhaps including this crystal's."]}, "notes": ["DFT+DMFT of the paramagnet at 600 K, by w2dynamics and TRIQS on Quantum ESPRESSO's r²SCAN bands without spin (with a GGA's pseudopotentials). The p levels are lowered by a fixed U, from linear response in other compounds: 3 eV on Se. The d shells have U from linear response in PBEsol and J at 70% of the free atom's: 4.5 and 0.70 eV for Cr."], "values": {"paramagnet's_state_by_DMFT_(insulator_semimetal_bad_metal_damped_metal_or_Fermi_liquid)": "insulator", "paramagnet's_gap_by_DMFT_in_eV": 1.4, "magnetic_ions'_share_of_the_states_at_the_poorer_edge_of_the_gap_by_DMFT_taken_as_0_if_there_is_no_gap_or_a_wide_band_sets_it_in_%": 35, "mass_enhancement_by_DMFT": null, "electronic_heat_capacity_coefficient_γ_by_DMFT_per_formula_unit_in_mJ/(mol_K²)": null, "paramagnet's_largest_lasting_local_moment_along_one_axis_by_DMFT_in_μB": 3.2, "largest_instantaneous_local_moment_along_one_axis_by_DMFT_in_μB": 3.36}, "structure": {"origin_choice": 2, "cell": {"a": 10.536}, "sites": [["Zn", "8a", 0.125, 0.125, 0.125], ["Cr", "16d", 0.5, 0.5, 0.5], ["Se", "32e", 0.2594, 0.2594, 0.2594]], "relaxed_in": "r²SCAN", "starting_structure": "a calculated one from the Materials Project"}, "notes_on_the_results": {"notes": ["The paramagnet is an insulator, with a gap of 1.4 eV, where the bands have none. In their nearest 0.5 eV, the main bodies of states are 35% Cr d on the filled side and 60% Cr d on the empty one.", "Cr's d shell holds 4.47 electrons with its share of the bonds (4.72 in the bands), and that number fluctuates by ±0.80. Electrons in each orbital, lowest level first: t₂g 1.04; t₂g 1.04 × 2; eg 0.67 × 2.", "Cr's moment is 3.36 μB at any instant, as a root mean square along one axis, and 3.17 μB of that lasts rather than being screened. Its d states peak at about −1.5 and +1.5 eV from the middle of the gap. Peaks that lie over 1 eV away are rough, and may merge. A broad band may give none, though it holds many states. The gap is found from a self-energy that is continued from imaginary frequencies, so gaps that differ by under about 0.4 eV may differ only by noise."]}, "run_times": {"this_calculation": ["Quantum ESPRESSO, DFPT@PBEsol linear-response Hubbard U with its ground state (14 atoms, 1 perturbed atom, coarse k- and q-meshes): 2.2 min on 16 vCPUs (Intel Xeon)."]}}